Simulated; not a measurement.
{"formula": "Sr3CoNb2O9", "space_group": "C2/m", "property": "electric field gradients and quadrupole couplings", "method": {"name": "r²SCAN+U (U = 2.3 eV on Co)", "program": "dft", "known_error": "In our tests on 74 crystals, none a known magnet or with a U, 83 quadrupole couplings lay typically 10% from the measured ones, but small ones can be far off, and in four salts with nearly degenerate d orbitals Fe's Mössbauer splittings were mostly 1.6 to 3 times too large."}, "notes": ["The gradients are for atoms at rest. Vzz is the tensor's principal value of largest size. A coupling is the size of eQVzz/h, for the isotope's tabulated quadrupole moment Q (Stone, IAEA, INDC(NDS)-0833, 2021). A site's number counts its element's sites in the structure's order.", "The gradients are those of the magnetic state, whose order, uneven filling of the orbitals or slight distortion can give a site a gradient or an asymmetry that the structure's symmetry forbids. Where it makes a site's atoms differ, the largest is given. An NQR line leaves out the hyperfine field of that order, which would split it.", "The remaining notes are on the crystal's structure and ground state.", "In our tests on oxides, the gap in r²SCAN with a U missed measured ones by 0.5 eV on average, and was about as often too wide as too narrow.", "r²SCAN+U can choose the wrong magnetic order, or give one to a crystal that really has none.", "With a U, an order of the d orbitals can distort a crystal far more than it really does."], "caution": "Some of these results are doubtful; see the notes after them.", "values": {"sites": {"Sr1": {"Vzz_1e21_V_per_m2": -0.85, "asymmetry": 0.06, "isotope": "87Sr", "quadrupole_coupling_size_MHz": 6.25, "highest_NQR_line_MHz": 1.04}, "Sr2": {"Vzz_1e21_V_per_m2": 0.57, "asymmetry": 0.43, "isotope": "87Sr", "quadrupole_coupling_size_MHz": 4.2, "highest_NQR_line_MHz": 0.689}, "Co": {"Vzz_1e21_V_per_m2": 10.9, "asymmetry": 0.1, "isotope": "59Co", "quadrupole_coupling_size_MHz": 110, "highest_NQR_line_MHz": 23.6}, "Nb": {"Vzz_1e21_V_per_m2": 1.07, "asymmetry": 0.35, "Vzz_axis": "at 48° to its shortest bond (to O)", "isotope": "93Nb", "quadrupole_coupling_size_MHz": 8.31, "highest_NQR_line_MHz": 1.37}, "O1": {"Vzz_1e21_V_per_m2": 1.07, "asymmetry": 0.07, "isotope": "17O", "quadrupole_coupling_size_MHz": 0.66, "highest_NQR_line_MHz": 0.198}, "O2": {"Vzz_1e21_V_per_m2": 0.98, "asymmetry": 0.27, "isotope": "17O", "quadrupole_coupling_size_MHz": 0.606, "highest_NQR_line_MHz": 0.179}, "O3": {"Vzz_1e21_V_per_m2": 0.67, "asymmetry": 0.32, "isotope": "17O", "quadrupole_coupling_size_MHz": 0.413, "highest_NQR_line_MHz": 0.122}, "O4": {"Vzz_1e21_V_per_m2": -0.57, "asymmetry": 0.95, "isotope": "17O", "quadrupole_coupling_size_MHz": 0.35, "highest_NQR_line_MHz": 0.093}}}, "structure": {"cell": {"a": 9.822, "b": 5.665, "c": 6.966, "beta": 90.09}, "sites": [["Sr", "2a", 0, 0, 0], ["Sr", "4i", 0.3358, 0, 0.3347], ["Co", "2c", 0, 0, 0.5], ["Nb", "4i", 0.3326, 0, 0.8207], ["O", "2b", 0, 0.5, 0], ["O", "4e", 0.25, 0.25, 0], ["O", "4i", 0.1679, 0, 0.6758], ["O", "8j", 0.0854, 0.2553, 0.328]], "relaxed_in": "r²SCAN+U (U = 2.3 eV on Co)", "starting_structure": "a calculated one from the Alexandria database"}, "ground_state": {"method": "r²SCAN+U", "program": "dft", "energy_above_hull_meV_per_atom": 0, "magnetic_order": "antiferromagnetic"}, "notes_on_the_results": {"notes": ["By Löwdin's projections, Nb's d orbitals hold 3.13 electrons, and dxy + dx²−y² − (dxz + dyz)/2 − dz² is +0.01, with z along the axis of Vzz. These counts move charge from anions to cations, so they compare only between sites with like neighbours, and to about 0.03 electron. A positive imbalance makes Vzz more positive, but uneven p orbitals, which aren't counted, often outweigh it.", "Where the asymmetry is near 1, Vzz's sign and axis say little.", "The remaining notes are on the crystal's structure and ground state.", "The crystal's structure is within 0.1 Å of space group P-3m1.", "The crystal's relaxation began in space group P-3m1 with 15 atoms in the primitive cell, and didn't keep that symmetry.", "The electrons with a U may settle in several states, and this is the lowest that a search found in this cell."]}, "run_times": {"this_property": ["r²SCAN+U single point with electric field gradients (30 atoms, 120 k-points, spin-polarised): 59 s on 16 vCPUs (AMD EPYC).", "r²SCAN+U single point (30 atoms, 120 k-points, spin-polarised): 1.7 min on 16 vCPUs (AMD EPYC).", "Together these used 43 vCPU-minutes."]}}